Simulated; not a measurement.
{"formula": "CePdIn5", "space_group": "P4/mmm", "property": "orbital make-up of the electronic states", "method": {"name": "r²SCAN, with Löwdin's projections of the states", "program": "our DFT code", "known_error": "In our tests on 61 crystals, our DFT code and VASP agreed within 0.05 eV on a centre and 1 point on a share nine times in ten, but another choice of orbitals often changes a share by 10 to 60% of itself, and typically moves a centre by 0.1 eV, or by 0.3 for an early metal's d and 0.7 for a metal's p."}, "notes": ["Our DFT code projects the states on free atoms' orbitals, made orthogonal by Löwdin's method, and our own script averages over energy, so counts and shares are approximate.", "A shell's centre is the mean energy of the middle 80% of its filled states, over all its element's atoms, and its marks are the means around their 10% and 90% points. Its count includes its share of the bonds, so a formally empty shell has one too.", "Energies are from the Fermi level, and states are counted down to −12 eV, or −17 for Ce 5d, In 5s and In 5p. A shell may have gaps between its marks, so its centre is a mean and needn't be a level. Weight in a distant band can pull a mark far out, and the centre too.", "Densities of states are of both spins, and are converged to about 5%, except beside narrow peaks and in dips. Those at the Fermi level are averaged over about 0.1 eV, so beside a steep edge they take in its tail.", "The rest of the states lies in shells that aren't named, such as most elements' outer s, or in no orbital, as between the atoms. Most metals' empty p shells aren't projected on, so their neighbours' counts and shares take in part of that weight.", "The d shell of Ce is wide enough to take in part of the neighbours' states, so its weight in the filled states and at the Fermi level can be too high.", "These states are calculated without spin–orbit coupling, which would split Ce 4f and In 5p.", "The remaining notes are on the crystal's structure and ground state.", "r²SCAN leaves the 4f electron of trivalent Ce at the Fermi level, which can make an insulator a metal. A partly filled 4f shell has several states in r²SCAN, and a calculation can end in one that is up to 0.1 eV per atom above the lowest.", "r²SCAN can give a metal moments that are too large, or that the real one lacks, and can choose the wrong order."], "caution": "The crystal's structure or ground state is in some doubt; see the notes after the results.", "structure": {"cell": {"a": 4.735, "c": 7.525}, "sites": [["Ce", "1a", 0, 0, 0], ["Pd", "1b", 0, 0, 0.5], ["In", "1c", 0.5, 0.5, 0], ["In", "4i", 0, 0.5, 0.3004]], "relaxed_in": "r²SCAN", "starting_structure": "a calculated one from the Open Quantum Materials Database"}, "values": {"filled_shells": {"Ce 5d": {"electrons_per_atom": 2.5, "centre_eV": -2.51, "lower_mark_eV": -6.2, "upper_mark_eV": -0.5}, "Ce 4f": {"electrons_per_atom": 1.2, "centre_eV": -0.44, "lower_mark_eV": -1.3, "upper_mark_eV": -0.1}, "Pd 4d": {"electrons_per_atom": 9.3, "centre_eV": -3.62, "lower_mark_eV": -4.9, "upper_mark_eV": -2.4}, "In 5s": {"electrons_per_atom": 1.1, "centre_eV": -5.62, "lower_mark_eV": -8.2, "upper_mark_eV": -2.0}, "In 5p": {"electrons_per_atom": 1.9, "centre_eV": -3.09, "lower_mark_eV": -7.1, "upper_mark_eV": -0.7}}, "states_at_the_fermi_level_per_eV_per_atom": 0.54, "mean_states_per_eV_per_atom_in_ranges_from_the_fermi_level": {"−1.5 to 0 eV": 0.5, "−0.3 to 0 eV": 0.54, "0 to 0.3 eV": 0.62, "0 to 1.5 eV": 1.18}, "shares_at_the_fermi_level_percent": {"In 5p": 36, "Ce 4f": 32, "Ce 5d": 13, "In 5s": 11, "Pd 4d": 5, "the rest": 3}, "states_at_the_fermi_level_per_eV_per_atom_of_its_element": {"Ce 5d": 0.51, "Ce 4f": 1.21, "Pd 4d": 0.19, "In 5s": 0.08, "In 5p": 0.27}}, "ground_state": {"method": "r²SCAN", "program": "our DFT code", "energy_above_hull_meV_per_atom": 0, "magnetic_order": "antiferromagnetic", "kind_of_order_is_decided_in_this_method": false}, "notes_on_the_results": {"notes": ["Within 1.5 eV of the Fermi level the density of states, per eV and atom and averaged over about 0.1 eV, is highest (2.39) at +1.30 eV. Within 1.5 eV of the Fermi level it is lowest (0.38) at −0.75 eV.", "The remaining notes are on the crystal's structure and ground state.", "The magnetic order is undecided, since the lowest states are too close to rank with confidence."]}, "run_times": {"this_property": ["Our DFT code, r²SCAN single point with density of states (14 atoms, 180 k-points, 900-point k-mesh for the density of states, spin-polarised): 76 s on 16 vCPUs (Intel Xeon)."]}}